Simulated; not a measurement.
{"formula": "Sc5Mg2Co2", "space_group": "Cmce", "property": "relaxed structure and formation energy", "method": {"name": "r²SCAN", "program": "dft", "known_error": "On magnetic metals in our tests, it missed measured formation enthalpies by 0.08 eV per atom and volumes by 2% on average. Its competing phases and elements may have used any of our builds. Put on one zero, their energies agreed within 0.13 meV per atom in nine of ten, but about one magnetic run in fifty ended in another state."}, "notes": ["A learned potential took the relaxation's first steps, and DFT finished it. No distortion of lower symmetry was looked for, except any that an order of spins or orbitals brings, so the crystal may be unstable against one.", "The hull is built from a list of measured and predicted phases of these elements, in the same method. Most of those were relaxed by a learned potential and then loosely by DFT, which in a few left the potential's cell as it was.", "In our tests the cohesive energies of 22 transition metals missed by 0.4 eV per atom on average, and a compound carries its elements' errors in proportion.", "The states at the Fermi level are averaged over about 0.1 eV.", "A label such as Sc1 counts that element's sites, in the structure's order.", "The formation energy is relative to hcp Sc (ferromagnetic in r²SCAN, unlike the real metal; the moments lower that metal by about 40 meV per Sc atom), hcp Mg and ferromagnetic fcc Co (lower in r²SCAN than its usual form).", "Our list of phases has no other structure of this formula, so none was compared.", "r²SCAN puts the magnetic metals Cr, Fe and Co too low in energy beside many of their compounds, so one that has been made can seem unstable, most of all where that element is among its competing phases. In our tests, the formation energies of CoSb, Co₂P, Zr₂Co, HfCo₂, FeGe, FeSi and Cr₃Si lay about 0.1 to 0.2 eV per atom above measured ones, but those of Pt's alloys with Cr or Fe (CrPt₃, FePt, FePt₃ and Fe₃Pt) lay about as far below."], "caution": "Some of these results are doubtful; see the notes after them.", "values": {"formation_energy_eV_per_atom": -0.074, "energy_above_hull_meV_per_atom": 129, "cohesive_energy_eV_per_atom": 3.74, "band_gap_eV": 0.0, "states_at_fermi_level_per_eV_per_atom": 0.76, "unenhanced_sommerfeld_coefficient_mJ_per_K2_per_mol_of_atoms": 1.78, "density_g_per_cm3": 3.45, "volume_Å3_per_atom": 20.93, "magnetic_order": "antiferromagnetic", "kind_of_order_is_decided_in_this_method": false, "net_moment_μB_per_formula_unit": 0.0, "dimensions_of_bonding": 3, "is_polar": false, "nearest_neighbours_Å": {"Co–Co": 2.15, "Sc–Co": 2.6, "Sc–Mg": 3.17}, "neighbours": {"Sc1": "4 Co (2 at 2.71 and 2 at 2.72 Å) and 8 Sc (4 at 3.03 and 4 at 3.06 Å) [distorted cuboctahedron]", "Sc2": "3 Co (1 at 2.60, 1 at 2.78 and 1 at 2.82 Å), 8 Sc (2 at 3.03 to 3.06 and 6 at 3.44 to 3.67 Å) and 4 Mg (3 at 3.17 to 3.22 and 1 at 3.90 Å)", "Mg": "9 Sc (6 at 3.17 to 3.22 and 3 at 3.90 Å) and 4 Mg (2 at 3.40 and 2 at 3.41 Å)", "Co": "1 Co at 2.15 Å and 8 Sc at 2.60 to 2.82 Å"}, "lowest_mixture_of_other_formulas": [{"formula": "Sc2MgCo", "space_group": "P4/mmm", "share_of_atoms": 0.889, "formation_energy_eV_per_atom": -0.228, "structure_is_by_analogy": true}, {"formula": "Sc", "share_of_atoms": 0.111}], "energy_above_that_mixture_meV_per_atom": 129}, "structure": {"cell": {"a": 16.601, "b": 6.755, "c": 6.718}, "sites": [["Sc", "4a", 0, 0, 0], ["Sc", "16g", 0.1096, 0.1949, 0.3094], ["Mg", "8d", 0.2348, 0, 0], ["Co", "8f", 0, 0.1143, 0.6114]], "relaxed_in": "r²SCAN", "before_relaxation": {"source": "a calculated one from the Alexandria database", "space_group": "Cmce", "cell": {"a": 16.748, "b": 6.735, "c": 6.701}, "sites": [["Sc", "4a", 0, 0, 0], ["Sc", "16g", 0.11, 0.1893, 0.3153], ["Mg", "8d", 0.2336, 0, 0], ["Co", "8f", 0, 0.1187, 0.616]]}}, "notes_on_the_results": {"notes": ["The magnetic order is undecided, since the lowest states are too close to rank with confidence. DFT often gives a metal weak moments that the real one lacks, so this one's may not be real."]}, "run_times": {"relaxation_and_ground_state": ["The learned potential PET-OMat, first guess at the structure, which DFT may not use (18 atoms): 12 s on 4 vCPUs (AMD EPYC).", "r²SCAN single point, 2 runs (18 atoms): 22 s (36 k-points, spin-polarised) and 30 s (120 k-points, light settings) on 4 vCPUs (AMD EPYC).", "r²SCAN single point, 15 runs: from 11 s (18 atoms, 256 k-points) to 4.2 min (36 atoms, 128 k-points, spin-polarised) on 16 vCPUs, summing to 15 min.", "r²SCAN relaxation, 2 runs (18 atoms, 120 k-points, spin-polarised, 7 steps): 53 s to 1.8 min each on 16 vCPUs.", "r²SCAN single point with band energies (36 atoms, 128 k-points, bands at 182 k-points, spin-polarised): 5.8 min on 16 vCPUs (AMD EPYC).", "Together these used 6.3 vCPU-hours."]}}